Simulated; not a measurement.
{"formula": "Sr4Ni3O9", "space_group": "P321", "property": "band gap", "method": {"name": "HSE06, without phonons or spin–orbit coupling", "program": "dft", "known_error": "In our tests on 44 magnetic insulators of 3d metals, HSE06 missed the measured gap, mostly an edge of absorption, by 0.7 eV on average, and was usually too wide."}, "notes": ["The least direct gap is taken within one spin.", "HSE06's band edges were sought on its k-mesh, at points where the ground state's bands lie at or near their edges, and where its own levels pointed to a narrower gap. So a place that symmetry doesn't fix is usually taken from those bands, and is only rough.", "Excitations within a partly filled d shell can absorb light far below this gap.", "Coordinates of k are in the reciprocal axes of the conventional cell.", "The remaining notes are on the crystal's structure and ground state.", "r²SCAN+U can choose the wrong magnetic order, or give one to a crystal that really has none."], "caution": "The crystal's structure or ground state is in some doubt; see the notes after the results.", "structure": {"cell": {"a": 9.453, "c": 7.771}, "sites": [["Sr", "3e", 0.3601, 0, 0], ["Sr", "3f", 0.3323, 0, 0.5], ["Sr", "6g", 0.0245, 0.6923, 0.2497], ["Ni", "1a", 0, 0, 0], ["Ni", "2c", 0, 0, 0.3407], ["Ni", "2d", "1/3", "2/3", 0.0966], ["Ni", "2d", "1/3", "2/3", 0.417], ["Ni", "2d", "1/3", "2/3", 0.7467], ["O", "3f", 0.8499, 0, 0.5], ["O", "6g", 0.0134, 0.165, 0.8005], ["O", "6g", 0.1731, 0.5197, 0.2572], ["O", "6g", 0.1818, 0.6733, 0.559], ["O", "6g", 0.1834, 0.6832, 0.9581]], "relaxed_in": "r²SCAN+U (U = 2.4 eV on Ni)", "starting_structure": "a calculated one from the Materials Project"}, "values": {"band_gap_eV": 2.77, "gap_type": "between opposite spins", "valence_top_at": "near k = (0, 0, 0.35)", "conduction_bottom_at": "Γ", "least_direct_gap_eV": 2.85, "least_direct_gap_at": "near k = (0, 0, 0.17)", "sizes_of_the_largest_moments_within_atomic_spheres_μB": {"Ni": 1.71}}, "ground_state": {"method": "r²SCAN+U", "program": "dft", "energy_above_hull_meV_per_atom": 0, "band_gap_eV": 1.64, "magnetic_order": "ferrimagnetic", "kind_of_order_is_decided_in_this_method": false}, "notes_on_the_results": {"notes": ["The valence top is in the majority spin, and the conduction bottom in the other.", "At their nearest, the two edges' k-points lie 0.28 Å⁻¹ apart.", "The remaining notes are on the crystal's structure and ground state.", "The magnetic order is undecided, since the lowest states are too close to rank with confidence."]}, "run_times": {"this_property": ["HSE06 single point with band energies (48 atoms, 18 k-points, bands at 8 k-points, spin-polarised): 5.8 min on 32 vCPUs (AMD EPYC)."]}}